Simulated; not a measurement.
{"formula": "Ti6O2N", "space_group": "P-31m", "property": "Bader charges", "method": {"name": "r²SCAN, with Bader's analysis of the density", "program": "our DFT code", "known_error": "In our tests on over 100 crystals, our DFT code's and VASP's mean charges of an element differed by 0.01 e in the median, and by about 0.3 e at most, in perchlorates, where our DFT code's match a calculation with all the electrons."}, "notes": ["A Bader charge is not an oxidation state: in a salt it's usually smaller, and in an alloy it also counts how the atoms share the space.", "Our own script averages the atoms' charges, and gives any maximum of the density on a bond between two like atoms of a non-metal or metalloid to those atoms.", "Electrons between the atoms, as in an electride, count as an atom's unless the density has a maximum there."], "caution": "The crystal's structure or ground state is in some doubt; see the notes after the results.", "structure": {"cell": {"a": 5.139, "c": 4.765}, "sites": [["Ti", "6k", 0.3312, 0, 0.2562], ["O", "2c", "1/3", "2/3", 0], ["N", "1b", 0, 0, 0.5]], "relaxed_in": "r²SCAN", "starting_structure": "a calculated one, made by putting other elements into a structure from the Materials Project or the Crystallography Open Database and relaxing it with the learned potential PET-OMat"}, "values": {"mean_charges_e": {"Ti": 0.83, "O": -1.5, "N": -1.98}, "mean_basin_volumes_Å3": {"Ti": 13.0, "O": 10.0, "N": 11.2}}, "ground_state": {"method": "r²SCAN", "program": "our DFT code", "energy_above_hull_meV_per_atom": 23, "magnetic_order": "none"}, "notes_on_the_results": {"notes": ["The remaining notes are on the crystal's structure and ground state.", "Another structure of this formula, one from Alexandria in space group Pnnm, lies 12 meV per atom below the crystal."]}, "run_times": {"this_property": ["Our DFT code, r²SCAN single point with Bader charges (9 atoms, 1,100 k-points): 29 s on 4 vCPUs (AMD EPYC)."]}}